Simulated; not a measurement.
{"formula": "Co3GaGe2", "space_group": "P6/mmm", "property": "optical response and colour of a metal", "method": {"name": "r²SCAN", "program": "dft", "known_error": "In our tests on 21 metals, its reflectance near 633 nm missed the measured one by 4 percentage points in the median, but by 19 to 28 in copper, TiN and AuAl₂, and in an earlier test by 38 in VN."}, "notes": ["The spectrum is that of independent particles, without local fields or spin–orbit coupling. The free electrons' damping isn't calculated, but taken as 0.1 eV. The transitions between bands are smeared by 0.1 eV, and their lifetimes, which would smooth peaks and dips, are left out.", "A reflectance is a flat surface's at normal incidence, and the colour is that of its mirror reflection in daylight. They and ε are means over polarisations. The film is free-standing and has that mean ε, and the sunlight is AM1.5G. The sphere is far smaller than the wavelength, and a value for a range is a mean over photon energy.", "These are the figures of the magnetic order that is given, and can change much with that order. The plasma energy and colour can be far off if the moments are false. Its magnetic order, with its orbitals, has less symmetry than the structure, and so adds to any difference between polarisations. Domains, or warmth, would average that part out.", "The lowest plasmon is taken as the first energy at which ε₁ rises through zero with an ε₂ under 2, or under 5 if that zero is sharp. The strongest peak of energy loss can lie far higher. Over 8 eV ε₁ often grazes zero, so the plasmon can be many eV wide, and another zero could have counted. Its energy hasn't been tested against measurement.", "The remaining notes are on the crystal's structure and ground state.", "r²SCAN puts the magnetic metals Cr, Fe and Co too low in energy beside many of their compounds, so one that has been made can seem unstable, most of all where that element is among its competing phases.", "r²SCAN can give a metal moments that are too large, or that the real one lacks, and can choose the wrong order."], "caution": "The crystal's structure or ground state is in some doubt; see the notes after the results.", "structure": {"cell": {"a": 4.969, "c": 3.853}, "sites": [["Co", "3f", 0.5, 0, 0], ["Ga", "1a", 0, 0, 0], ["Ge", "2d", "1/3", "2/3", 0.5]], "relaxed_in": "r²SCAN", "starting_structure": "a calculated one, made by putting other elements into a structure from the Materials Project or the Crystallography Open Database and relaxing it with the learned potential PET-OMat"}, "values": {"unscreened_plasma_energy_of_free_electrons_eV": 3.21, "polarisation_of_plasmon_and_onset": "along c", "lowest_plasmon_eV": 18.37, "interband_onset_eV": null, "reflectance_percent": {"450 nm": 43, "550 nm": 49, "633 nm": 53, "650 nm": 54}, "permittivity_at_633_nm": {"ε1": 0.35, "ε2": 15}, "interband_ε2": {"0.5 eV": 88, "0.75 eV": 44, "1 eV": 31, "1.25 eV": 26, "1.5 eV": 19, "2 eV": 14, "3 eV": 10, "5 eV": 14}, "colour_CIELAB": {"L*": 75, "a*": 1, "b*": 6, "C*": 6}, "sunlight_absorbed_by_an_opaque_piece_percent": 46, "daylight_through_a_10_nm_film_percent": 32, "width_of_hyperbolic_range_eV": null, "absorption_of_a_small_sphere_in_water_um2_per_um3": {"400 to 700 nm": 16, "700 to 1350 nm": 4.7}, "mean_interband_ε2_from_800_to_2500_nm": 37}, "ground_state": {"method": "r²SCAN", "program": "dft", "energy_above_hull_meV_per_atom": 10, "magnetic_order": "antiferromagnetic"}, "notes_on_the_results": {"notes": ["The free electrons' plasma energy is 3.21 eV (2.1 across c and 4.7 along c). The plasmon is given for light polarised along c, where the crystal conducts best. That polarisation's ε₁ first rises through zero at 3.50 eV, but with an ε₂ of 6.8 that is too damped to count as a plasmon. The lowest zero that is sharp, or has little loss, is the plasmon at 18.37 eV.", "Up to 8 eV, the mean ε₂ of the transitions between bands has local peaks of 91 at 0.4 eV and 14 at 5.1 eV. For light polarised along c, the ε₂ of the transitions between bands is already over 1 at 0.3 eV, the lowest energy that is looked at, so no onset is given. A clear window, in which it stays under 1 just above the plasmon, is looked for only where the plasmon lies under 5 eV.", "At 633 nm, by axis, ε is 5.6 + 16i across c and −10 + 13i along c. Depending on the polarisation, it reflects 45% across c and 67% along c, a contrast of 21 points by the unrounded values.", "The absorption of a small sphere of it in water has no strong, clear peak between 0.5 and 5 eV, but rises to 33 μm² per μm³ by 5 eV. The sphere's plasmon needs ε₁ near −3.5 and a small ε₂.", "From 0.3 eV, the lowest energy that is looked at, to 3.50 eV, ε₁ is negative for one polarisation and positive for another, and that is the widest of several such stretches. But to count as hyperbolic it has to be larger in size than ε₂ in both, and no such range is 0.05 eV wide. Within that stretch it comes nearest at 1.55 eV, where ε is 7.2 + 18i across c and −19 + 19i along c.", "The order of its spins splits polarisations that the structure makes alike, so its contrast between polarisations and any hyperbolic range may owe something to that order, and aren't given as values.", "The remaining notes are on the crystal's structure and ground state.", "In its magnetic order, a distortion strains the crystal by up to 1.2% and shifts atoms by up to 0.02 Å, which is averaged out in the structure that is given."]}, "run_times": {"this_property": ["r²SCAN single point with independent-particle optics (12 atoms, 700 k-points, 82 empty bands, spin-polarised): 35 min on 16 vCPUs (AMD EPYC)."]}}